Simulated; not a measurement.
{"formula": "Ca2Ag5Ga3", "space_group": "Cmc2_1", "property": "Bader charges", "method": {"name": "r²SCAN, with Bader's analysis of the density", "program": "our DFT code", "known_error": "In our tests on over 100 crystals, our DFT code's and VASP's mean charges of an element differed by 0.01 e in the median, and by about 0.3 e at most, in perchlorates, where our DFT code's match a calculation with all the electrons."}, "notes": ["Sites are numbered by element in the order of the structure's list, and are given only where an element's atoms differ by 0.05 e or more.", "A Bader charge is not an oxidation state: in a salt it's usually smaller, and in an alloy it also counts how the atoms share the space.", "Our own script averages the atoms' charges, and gives any maximum of the density on a bond between two like atoms of a non-metal or metalloid to those atoms.", "Electrons between the atoms, as in an electride, count as an atom's unless the density has a maximum there."], "values": {"mean_charges_e": {"Ca": 1.39, "Ag": -0.5, "Ga": -0.09}, "charges_of_unlike_sites_e": {"Ag1": -0.63, "Ag2": -0.26, "Ag3": -0.63, "Ag4": -0.31, "Ag5": -0.67, "Ga1": -0.1, "Ga2": 0.09, "Ga3": -0.27}, "mean_basin_volumes_Å3": {"Ca": 13.9, "Ag": 22.6, "Ga": 19.6}}, "structure": {"cell": {"a": 4.578, "b": 24.418, "c": 7.129}, "sites": [["Ca", "4a", 0, 0.019, 0], ["Ca", "4a", 0, 0.3251, 0.0545], ["Ag", "4a", 0, 0.1016, 0.6836], ["Ag", "4a", 0, 0.1992, 0.9089], ["Ag", "4a", 0, 0.2213, 0.3085], ["Ag", "4a", 0, 0.3767, 0.487], ["Ag", "4a", 0, 0.4435, 0.8153], ["Ga", "4a", 0, 0.1144, 0.2876], ["Ga", "4a", 0, 0.2731, 0.6218], ["Ga", "4a", 0, 0.4508, 0.2019]], "relaxed_in": "r²SCAN", "starting_structure": "a calculated one from the Alexandria database"}, "ground_state": {"method": "r²SCAN", "program": "our DFT code", "energy_above_hull_meV_per_atom": 76, "magnetic_order": "none"}, "run_times": {"this_property": ["Our DFT code, r²SCAN single point with Bader charges (20 atoms, 288 k-points): 26 s on 16 vCPUs (AMD EPYC)."]}}